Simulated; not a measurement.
{"formula": "FeTe2O5Br", "space_group": "P2_1/c", "property": "sound speeds, the Debye temperature, and rough estimates of the thermal conductivity", "method": {"name": "Christoffel's equation for sound, starting from the crystal as relaxed in revPBE", "program": "dft", "in_general": "The elastic constants, from strained cells in the ground state's own method, give the speeds and the Debye temperature. Cahill's model gives the conductivity of a glass, and Slack's formula a rough one for the crystal, with no scattering calculated and the anharmonicity guessed from Poisson's ratio. In our test on 51 measured crystals, with r²SCAN's elastic constants, Slack's was typically off by a factor of 2.6, either way. The ground state's own program gives the stresses. Our own scripts fit the elastic constants to them, and apply the published formulas."}, "caution": "Some of these results are doubtful; see the notes after them.", "structure": {"cell": {"a": 17.388, "b": 6.756, "c": 15.138, "beta": 102.95}, "sites": [["Fe", "4e", 0.0454, 0.205, 0.1382], ["Fe", "4e", 0.0932, 0.0064, 0.4628], ["Te", "4e", 0.0815, 0.6898, 0.2007], ["Te", "4e", 0.149, 0.5161, 0.497], ["Te", "4e", 0.2144, 0.219, 0.3297], ["Te", "4e", 0.2759, 0.0724, 0.6093], ["Br", "4e", 0.2869, 0.5942, 0.7561], ["Br", "4e", 0.3789, 0.6275, 0.0498], ["O", "4e", 0.0052, 0.2291, 0.2459], ["O", "4e", 0.0262, 0.5133, 0.1032], ["O", "4e", 0.0666, 0.7126, 0.4454], ["O", "4e", 0.0699, 0.5731, 0.63], ["O", "4e", 0.0878, 0.2175, 0.0118], ["O", "4e", 0.1451, 0.0325, 0.3656], ["O", "4e", 0.1575, 0.2154, 0.7096], ["O", "4e", 0.157, 0.0415, 0.8741], ["O", "4e", 0.1843, 0.5815, 0.0614], ["O", "4e", 0.2613, 0.2735, 0.5232]], "relaxed_in": "revPBE", "starting_structure": "a measured one from the Crystallography Open Database"}, "values": {"longitudinal_sound_speed_of_a_polycrystal_in_km/s": null, "shear_sound_speed_of_a_polycrystal_in_km/s": null, "Debye_mean_of_the_sound_speeds_in_km/s": null, "highest_sound_speed_in_any_direction_in_km/s": null, "lowest_sound_speed_in_any_direction_in_km/s": null, "acoustic_impedance_of_a_polycrystal_in_MRayl": null, "Debye_temperature_from_the_elastic_constants_in_K": null, "least_lattice_thermal_conductivity_at_300_K_by_Cahill's_model_in_W/(m_K)": null, "lattice_thermal_conductivity_at_300_K_by_Slack's_formula_in_W/(m_K)": null}, "notes_on_the_results": {"notes": ["Sound, from the elastic constants by the DFT code's revPBE: there are no speeds to give.", "Elastic constants in GPa (atoms relaxed under strains of about 1%, x along a and y in the plane of a and b): C₁₁ = 0.6, C₁₂ = 0.6, C₁₃ = 1.2, C₂₂ = 50.4, C₂₃ = 10.4, C₃₃ = 24.0, C₄₄ = 12.4, C₅₅ = 1.3, C₆₆ = 0.7, C₁₅ = −0.4, C₂₅ = −2.5, C₃₅ = −5.5, C₄₆ = −2.9.", "Hill's mean would give a bulk modulus of 5.6 GPa and a shear modulus of 3.6 GPa. Those may be far off, and don't count as results, since a strain in the proportions ε₄ = 0.2, ε₆ = 1 costs too little to tell whether the crystal is mechanically stable."], "on_the_method": {"caveats": ["Its layers, chains or molecules are all but unbound in this functional, so its volume probably depends on where the relaxation stopped."]}}, "run_times": {"this_calculation": ["revPBE relaxation in a fixed cell for the elastic constants, 9 runs (144 atoms, 8 k-points, spin-polarised): from 2.7 min (1 step) to 33 min (8 steps) on 16 vCPUs, summing to 2.8 h."]}}